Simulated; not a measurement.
{"formula": "Fe2VSn", "space_group": "Fm-3m", "property": "relaxed structure and ground state", "method": {"name": "revPBE+D3", "program": "dft", "in_general": "The crystal is relaxed with density functional theory in a plane-wave PAW code, using revPBE+D3, with spin. That is revPBE, a GGA functional, with the D3(BJ) correction for dispersion forces. DFT starts from a learned potential's guess (PET-MAD or PET-OMat) where that lies near the starting structure, and from the starting structure too where the guess goes far. A few collinear magnetic orders are tried wherever a moment survives, and the relaxation keeps the starting symmetry unless such an order lowers it. All this is at 0 K, for perfectly ordered crystals, without zero-point energy, spin–orbit coupling or a Hubbard U."}, "structure": {"cell": {"a": 5.922}, "sites": [["Fe", "8c", 0.25, 0.25, 0.25], ["V", "4a", 0, 0, 0], ["Sn", "4b", 0.5, 0.5, 0.5]], "relaxed_in": "revPBE+D3", "starting_structure": "a measured one from the Crystallography Open Database", "before_relaxation": {"space_group": "Fm-3m", "cell": {"a": 5.959}, "sites": [["Fe", "8c", 0.25, 0.25, 0.25], ["V", "4a", 0, 0, 0], ["Sn", "4b", 0.5, 0.5, 0.5]]}}, "values": {"volume_Å3_per_atom": 12.98, "density_g_per_cm3": 9.0, "formation_energy_eV_per_atom": -0.105, "band_gap_eV": 0.0, "magnetic_order": "antiferromagnetic", "net_spin_moment_μB_per_formula_unit": 0.0, "largest_atomic_spin_moment_μB": 1.32}, "measured": ["Measured at an unlisted temperature: a = 5.959 Å (Buschow et al., Journal of Magnetism and Magnetic Materials 38, 1, 1983; COD 1523356). The relaxed volume is 1.9% smaller."], "notes_on_the_results": {"notes": ["Relaxed Fe₂VSn: space group Fm-3m, 4 atoms in the primitive cell, 12.98 Å³ per atom, 9.00 g/cm³", "Neighbours: Fe has 4 Sn at 2.56 Å, 4 V at 2.56 Å and 6 Fe at 2.96 Å. V has 8 Fe at 2.56 Å and 6 Sn at 2.96 Å. Sn has 8 Fe at 2.56 Å and 6 V at 2.96 Å.", "Formation energy: −0.105 eV per atom, from ferromagnetic bcc Fe (space group Im-3m), bcc V (space group Im-3m) and white Sn (space group I4_1/amd; revPBE+D3 puts this form 96 meV per atom lower than grey Sn).", "Magnetism: antiferromagnetic, with no net moment. Spins are opposed in 1/3 of the Fe–Fe pairs at 2.96 Å and in 2/3 at 4.19 Å. The spins form alternating (100) layers, 3.0 Å apart. The moments within atomic spheres, whose radii are about 0.4 of each atom's shortest bond and so grow with it, are Fe ±1.32 μB.", "This is the lowest state found from 14 collinear starts. On the structure relaxed from parallel spins, rougher runs with fewer k-points give the states these energies in meV per Fe, by the share of pairs that are opposed: this order (1/3 of Fe–Fe at 2.95 Å), −50; Fe opposed to V (all of Fe–V at 2.55 Å and none of Fe–Fe at 2.95 Å) (0.6 μB on Fe and 0.3 μB on V), 0; 2/3 of Fe–Fe at 2.95 Å (0.9 μB on Fe), +3.7. With each relaxed and with the full k-points, this state lies 66 meV per Fe below parallel spins. The list leaves out further states, from +12.3 up.", "This order strains the crystal by up to 2.7%, which is averaged out in the structure above.", "In the relaxed state with parallel spins, an ion's moment is under half of its size here, so that difference isn't a coupling of the spins, and isn't counted as one.", "Band gap (revPBE+D3): none, so it is a metal. The density of states at the Fermi level, averaged over about 0.1 eV, is 0.50 per eV per atom."]}, "run_times": {"this_calculation": ["revPBE+D3 single point, 17 runs: from 4 s (4 atoms, 864 k-points, spin-polarised, light settings) to 21 s (8 atoms, 864 k-points, spin-polarised) on 4 vCPUs, summing to 2.2 min.", "revPBE+D3 relaxation, 8 runs (spin-polarised): from 5 s (4 atoms, 9×9×9 k-mesh, 5 steps) to 19 s (4 atoms, 16×16×16 k-mesh, 4 steps) on 4 vCPUs, summing to 1.7 min.", "revPBE+D3 single point, 3 runs (4 atoms, spin-polarised, light settings): from 5 s (8×8×8 k-mesh) to 13 s (9×9×9 k-mesh) on 4 vCPUs, summing to 28 s.", "revPBE+D3 single point with band energies (8 atoms, 864 k-points, bands at 207 k-points, spin-polarised): 9 s on 16 vCPUs (AMD EPYC).", "s-dftd3, D3 dispersion energies at several volumes (4 atoms): 1 s on 4 vCPUs (Intel Xeon).", "Together these used 20 vCPU-minutes."]}}